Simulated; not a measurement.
{"formula": "Sr2Pt", "space_group": "C2/m", "property": "optical response and colour of a metal", "method": {"name": "r²SCAN+rVV10", "program": "dft", "known_error": "In our tests on 21 metals, its reflectance near 633 nm missed the measured one by 4 percentage points in the median, but by 19 to 28 in copper, TiN and AuAl₂, and in an earlier test by 38 in VN."}, "notes": ["The spectrum is that of independent particles, without local fields or spin–orbit coupling. The free electrons' damping isn't calculated, but taken as 0.1 eV. The transitions between bands are smeared by 0.1 eV, and their lifetimes, which would smooth peaks and dips, are left out.", "A reflectance is a flat surface's at normal incidence, and the colour is that of its mirror reflection in daylight. They and ε are means over polarisations. The film is free-standing and has that mean ε, and the sunlight is AM1.5G. The sphere is far smaller than the wavelength, and a value for a range is a mean over photon energy. The dip is the lowest clear local minimum from 390 to 750 nm, and its place is only rough.", "Local fields would change ε most for light polarised perpendicular to its layers.", "The lowest plasmon is taken as the first energy at which ε₁ rises through zero with an ε₂ under 2, or under 5 if that zero is sharp. The strongest peak of energy loss can lie far higher."], "caution": "The crystal's structure or ground state is in some doubt; see the notes after the results.", "structure": {"cell": {"a": 14.14, "b": 4.138, "c": 9.198, "beta": 128.75}, "sites": [["Sr", "4i", 0.0727, 0, 0.3871], ["Sr", "4i", 0.3155, 0, 0.9108], ["Pt", "4i", 0.3889, 0, 0.3144]], "relaxed_in": "r²SCAN+rVV10", "starting_structure": "a calculated one from the Alexandria database"}, "values": {"unscreened_plasma_energy_of_free_electrons_eV": 2.6, "least_unscreened_plasma_energy_over_polarisations_eV": 2.4, "polarisation_of_plasmon_and_onset": "in the direction in which the crystal conducts best", "lowest_plasmon_eV": 7.32, "interband_onset_eV": null, "reflectance_percent": {"450 nm": 31, "550 nm": 43, "633 nm": 50, "650 nm": 52}, "permittivity_at_633_nm": {"ε1": -2.9, "ε2": 8.1}, "dip_in_reflectance": {"wavelength_nm": 440, "reflectance_percent": 31}, "interband_ε2": {"0.5 eV": 42, "0.75 eV": 32, "1 eV": 24, "1.25 eV": 17, "1.5 eV": 13, "2 eV": 7.7, "3 eV": 6.7, "5 eV": 3.5}, "plasmonic_quality_−ε1/ε2_at_633_nm": 0.36, "colour_CIELAB": {"L*": 72, "a*": 0, "b*": 14, "C*": 14}, "sunlight_absorbed_by_an_opaque_piece_percent": 48, "daylight_through_a_10_nm_film_percent": 49, "width_of_hyperbolic_range_eV": 0.0, "absorption_of_a_small_sphere_in_water_um2_per_um3": {"400 to 700 nm": 31, "700 to 1350 nm": 9.0}, "mean_interband_ε2_from_800_to_2500_nm": 24}, "ground_state": {"method": "r²SCAN+rVV10", "program": "dft", "energy_above_hull_meV_per_atom": 28, "magnetic_order": "none"}, "notes_on_the_results": {"notes": ["The free electrons' plasma energy is 2.60 eV (2.9 nearly perpendicular to the bc plane, 2.4 along b and 2.4 at 7° from c). The plasmon is given for light polarised in the direction in which the crystal conducts best. That polarisation's ε₁ first rises through zero at 2.58 eV, but with an ε₂ of 5.4 that is too damped to count as a plasmon. The lowest zero that is sharp, or has little loss, is the plasmon at 7.32 eV.", "Up to 8 eV, the mean ε₂ of the transitions between bands has a local peak of 7.4 at 3.2 eV. For light polarised in the direction in which the crystal conducts best, the ε₂ of the transitions between bands is already over 1 at 0.3 eV, the lowest energy that is looked at, so no onset is given. A clear window, in which it stays under 1 just above the plasmon, is looked for only where the plasmon lies under 5 eV.", "At 633 nm, by axis, ε is −4.8 + 9.9i at 8° from c, −3.9 + 5.8i nearly perpendicular to the bc plane and −0.11 + 8.7i along b. Depending on the polarisation, the reflectance runs from 40 to 56%, a contrast of 16 points.", "Between 0.5 and 5 eV, a small sphere of it in water absorbs with its most prominent peak at 4.12 eV, where its cross-section for each volume is 80 μm² per μm³ and ε is −1.7 + 3.2i for the polarisation that absorbs most. By 5 eV that cross-section has risen further, to 97. The sphere's plasmon needs ε₁ near −3.5 and a small ε₂.", "From 2.52 eV to 4.02 eV, ε₁ is negative for one polarisation and positive for another, and that is the widest of several such stretches. But to count as hyperbolic it has to be larger in size than ε₂ in both, and no such range is 0.05 eV wide. Within that stretch it comes nearest at 3.28 eV, where ε is −4.3 + 9.2i at 54° from c and 1.9 + 4.8i at 16° from a.", "The remaining notes are on the crystal's structure and ground state.", "Another structure of this formula, one from Alexandria in space group Fm-3m, lies 27 meV per atom below the crystal."]}, "run_times": {"this_property": ["r²SCAN+rVV10 single point with independent-particle optics (6 atoms, 300 k-points, 125 bands, k·p interpolation between the k-points): 3.3 min on 4 vCPUs (Intel Xeon)."]}}